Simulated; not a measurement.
{"formula": "GdLuCu2Ge2", "space_group": "P3m1", "property": "orbital make-up of the electronic states", "method": {"name": "r²SCAN, with Löwdin's projections of the states", "program": "our DFT code", "known_error": "In our tests on 61 crystals, our DFT code and VASP agreed within 0.05 eV on a centre and 1 point on a share nine times in ten, but another choice of orbitals often changes a share by 10 to 60% of itself, and typically moves a centre by 0.1 eV, or by 0.3 for an early metal's d and 0.7 for a metal's p."}, "notes": ["Our DFT code projects the states on free atoms' orbitals, made orthogonal by Löwdin's method, and our own script averages over energy, so counts and shares are approximate.", "A shell's centre is the mean energy of the middle 80% of its filled states, over all its element's atoms, and its marks are the means around their 10% and 90% points. Its count includes its share of the bonds, so a formally empty shell has one too.", "r²SCAN puts Gd's filled 4f states about 3 eV too high, and its empty ones too low.", "Energies are from the Fermi level, and states are counted down to −12 eV, or −17 for Gd 5d, Lu 5d, Ge 4s and Ge 4p. A shell may have gaps between its marks, so its centre is a mean and needn't be a level. Weight in a distant band can pull a mark far out, and the centre too.", "Densities of states are of both spins, and are converged to about 5%, except beside narrow peaks and in dips. Those at the Fermi level are averaged over about 0.1 eV, so beside a steep edge they take in its tail.", "The rest of the states lies in shells that aren't named, such as most elements' outer s, or in no orbital, as between the atoms. Most metals' empty p shells aren't projected on, so their neighbours' counts and shares take in part of that weight.", "The d shells of Gd and Lu are wide enough to take in part of the neighbours' states, so their weight in the filled states and at the Fermi level can be too high.", "r²SCAN puts Lu's filled 4f levels too high, so their centre is too shallow.", "These states are calculated without spin–orbit coupling, which would split Gd 4f and Lu 4f.", "The remaining notes are on the crystal's structure and ground state.", "r²SCAN can choose the wrong magnetic order in a metal."], "caution": "The crystal's structure or ground state is in some doubt; see the notes after the results.", "values": {"filled_shells": {"Gd 5d": {"electrons_per_atom": 2.2, "centre_eV": -2.87, "lower_mark_eV": -7.8, "upper_mark_eV": -0.8}, "Gd 4f": {"electrons_per_atom": 7.1, "centre_eV": -5.56, "lower_mark_eV": -5.6, "upper_mark_eV": -5.5}, "Lu 5d": {"electrons_per_atom": 2.2, "centre_eV": -3.34, "lower_mark_eV": -8.5, "upper_mark_eV": -0.9}, "Lu 4f": {"electrons_per_atom": 14.0, "centre_eV": -5.26, "lower_mark_eV": -5.3, "upper_mark_eV": -5.2}, "Cu 3d": {"electrons_per_atom": 9.7, "centre_eV": -3.62, "lower_mark_eV": -4.4, "upper_mark_eV": -2.7}, "Ge 4s": {"electrons_per_atom": 1.3, "centre_eV": -9.17, "lower_mark_eV": -10.1, "upper_mark_eV": -5.2}, "Ge 4p": {"electrons_per_atom": 3.3, "centre_eV": -2.94, "lower_mark_eV": -5.3, "upper_mark_eV": -1.1}}, "states_at_the_fermi_level_per_eV_per_atom": 0.15, "mean_states_per_eV_per_atom_in_ranges_from_the_fermi_level": {"−1.5 to 0 eV": 0.42, "−0.3 to 0 eV": 0.11, "0 to 0.3 eV": 0.21, "0 to 1.5 eV": 0.63}, "shares_at_the_fermi_level_percent": {"Gd 5d": 31, "Lu 5d": 26, "Ge 4p": 20, "Cu 3d": 13, "Gd 4f": 1, "Ge 4s": 1, "the rest": 8}, "states_at_the_fermi_level_per_eV_per_atom_of_its_element": {"Gd 5d": 0.27, "Gd 4f": 0.011, "Lu 5d": 0.23, "Lu 4f": 0.001, "Cu 3d": 0.058, "Ge 4s": 0.004, "Ge 4p": 0.091}}, "structure": {"cell": {"a": 4.21, "c": 7.245}, "sites": [["Gd", "1a", 0, 0, 0], ["Lu", "1a", 0, 0, 0.498], ["Cu", "1b", "1/3", "2/3", 0.2972], ["Cu", "1c", "2/3", "1/3", 0.7571], ["Ge", "1b", "1/3", "2/3", 0.7178], ["Ge", "1c", "2/3", "1/3", 0.2358]], "relaxed_in": "r²SCAN", "starting_structure": "a calculated one from the Open Quantum Materials Database"}, "ground_state": {"method": "r²SCAN", "program": "our DFT code", "energy_above_hull_meV_per_atom": 0, "magnetic_order": "antiferromagnetic", "kind_of_order_is_decided_in_this_method": false}, "notes_on_the_results": {"notes": ["Within 1.5 eV of the Fermi level the density of states, per eV and atom and averaged over about 0.1 eV, is highest (3.52) at the upper end of that range. Within 1.5 eV of the Fermi level it is lowest (0.10) at −0.20 eV.", "The remaining notes are on the crystal's structure and ground state.", "The magnetic order is undecided, since the lowest states are too close to rank with confidence."]}, "run_times": {"this_property": ["Our DFT code, r²SCAN single point with density of states (12 atoms, 300 k-points, 1,620-point k-mesh for the density of states, spin-polarised): 2.3 min on 16 vCPUs (Intel Xeon)."]}}